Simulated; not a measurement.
{"formula": "GaPO2S2", "space_group": "C2", "property": "electronic permittivity and Born charges", "method": {"name": "HSE06 perturbation theory, with the ions held, on the structure from r²SCAN", "program": "dft", "known_error": "In our tests of HSE06 on 19 crystals without moments, the electronic permittivity was typically 2% from the measured one, and at worst 35% too low."}, "notes": ["The indices and the reflectance, at normal incidence, hold well below the gap and above the vibrations, and the polarisability is by Clausius and Mossotti's relation. A single permittivity is a mean over directions, and the single index and the reflectance follow from the mean electronic permittivity. The principal indices are listed lowest first, and the birefringence is their spread.", "Tensors have x along a and y in the plane of a and b, and a Born tensor is that of the atom at its site's listed position, with a row for each direction of the field.", "The structure's stability wasn't tested in HSE06.", "The remaining notes are on the crystal's structure and ground state.", "The gap in r²SCAN is typically 20 to 30% too narrow, by our tests."], "structure": {"cell": {"a": 7.231, "b": 8.285, "c": 4.821, "beta": 128.29}, "sites": [["Ga", "2a", 0, 0, 0], ["P", "2b", 0, 0.2369, 0.5], ["O", "4c", 0.1255, 0.1356, 0.8394], ["S", "4c", 0.2332, 0.3713, 0.49]], "relaxed_in": "r²SCAN", "starting_structure": "a calculated one from the Open Quantum Materials Database"}, "values": {"electronic_permittivity": 3.54, "refractive_index": 1.88, "principal_refractive_indices": [1.828, 1.852, 1.959], "birefringence": 0.131, "reflectance_below_the_gap": 0.093, "electronic_polarisability_Å3_per_formula_unit": 12.4, "electronic_permittivity_tensor": [[3.71, 0, 0.22], [0, 3.43, 0], [0.22, 0, 3.47]], "born_charges_e": [{"site": "Ga", "mean": 2.99, "tensor": [[2.38, 0, 0.67], [0, 3.21, 0], [-0.43, 0, 3.37]]}, {"site": "P", "mean": 3.46, "tensor": [[4.22, 0, -1.06], [0, 3.68, 0], [0.99, 0, 2.49]]}, {"site": "O", "mean": -2.07, "tensor": [[-1.75, -0.52, 0.63], [-0.48, -2.44, 1.16], [0.25, 0.87, -2.01]]}, {"site": "S", "mean": -1.16, "tensor": [[-1.55, -0.65, -0.43], [-0.54, -1.0, -0.29], [-0.53, -0.4, -0.92]]}]}, "ground_state": {"method": "r²SCAN", "program": "dft", "energy_above_hull_meV_per_atom": 77, "magnetic_order": "none"}, "run_times": {"this_property": ["HSE06 single point (6 atoms, 3×3×3 k-mesh): 8 s on 16 vCPUs (Intel Xeon).", "HSE06 DFPT permittivity and Born charges with their ground state (6 atoms, 3×3×3 k-mesh, further k-points of its own for the field's response): 32 s on 16 vCPUs (Intel Xeon).", "Together these used 11 vCPU-minutes."]}}